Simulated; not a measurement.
{"formula": "MgPbAt4", "space_group": "C2/m", "property": "effective masses", "method": {"name": "r²SCAN+rVV10 without spin–orbit coupling or phonons, as the bare bands' conductivity masses, averaged over each edge's carriers at 300 K", "program": "The DFT code and BoltzTraP2 26.3.1", "known_error": "Without spin–orbit coupling, masses in compounds of Tl, Pb, Bi, Po or At can be far off, and in our tests on two lead chalcogenides were about four times the measured ones or more."}, "notes": ["The layers lie in the bc plane.", "A carrier's mass is the harmonic mean over directions.", "The distance to the next band is the least at one k-point, among the states within 0.1 eV of the edge.", "Spin–orbit coupling on its heavy atoms can change the masses markedly.", "Coordinates of k are in the reciprocal axes of the conventional cell.", "The remaining notes are on the crystal's structure and ground state.", "Nearly all the compounds of At from which the hull is built are copies of like elements' compounds, so a missing competing phase is likelier than usual.", "Spin–orbit coupling, left out unless a result names it, is strong in At. In our r²SCAN tests it raised four astatides' formation energies by 0.2 eV per At atom, lowered KAtF₄'s by as much, and narrowed the astatides' gaps by up to 0.9 eV.", "The gap in r²SCAN+rVV10 is typically 20 to 30% too narrow, by our tests.", "With spin–orbit coupling a gap in r²SCAN+rVV10 is usually too narrow, so it needn't be nearer the real one than the gap without."], "values": {"electron_mass_mₑ": 0.31, "electron_masses_by_direction_mₑ": {"at 2° from c": 0.21, "along b": 0.23, "at 2° from the normal to the bc plane": 3.2}, "electron_mass_within_layers_mₑ": 0.22, "electron_density_of_states_mass_mₑ": 0.49, "effective_density_of_conduction_states_at_300_K_per_cm3": 8.5e+18, "conduction_bottom_at": "zone-boundary point k = (1, 0, 0)", "distance_to_the_next_conduction_band_eV": 0.44, "hole_mass_mₑ": 0.74, "hole_masses_by_direction_mₑ": {"at 13° from c": 0.42, "at 13° from the normal to the bc plane": 1.2, "along b": 1.2}, "hole_mass_within_layers_mₑ": 0.64, "hole_density_of_states_mass_mₑ": 0.94, "effective_density_of_valence_states_at_300_K_per_cm3": 2.3e+19, "valence_top_at": "zone-boundary point k = (0, 0, 0.5)", "distance_to_the_next_valence_band_eV": 0.46}, "structure": {"cell": {"a": 16.154, "b": 4.423, "c": 7.87, "beta": 118.01}, "sites": [["Pb", "2a", 0, 0, 0], ["Mg", "2d", 0, 0.5, 0.5], ["At", "4i", 0.1257, 0, 0.7707], ["At", "4i", 0.369, 0, 0.6783]], "relaxed_in": "r²SCAN+rVV10", "starting_structure": "a guess, made by putting other elements into a structure that a learned potential had relaxed, and scaling its cell"}, "ground_state": {"method": "r²SCAN+rVV10", "program": "dft", "energy_above_hull_meV_per_atom": 18, "magnetic_order": "none"}, "run_times": {"this_property": ["r²SCAN+rVV10 single point with band energies (6 atoms, 45 k-points, bands at 72 k-points): 47 s on 4 vCPUs (Intel Xeon).", "r²SCAN+rVV10 single point with band energies, 4 runs (6 atoms, 45 k-points): from 18 s (bands at 267 k-points) to 49 s (bands at 292 k-points) on 16 vCPUs (Intel Xeon), summing to 2.2 min.", "BoltzTraP2, band interpolation and Boltzmann transport (6 atoms, 3 bands, 591 irreducible k-points): 5 s on 4 vCPUs (AMD EPYC).", "Together these used 39 vCPU-minutes."]}}